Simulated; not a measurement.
{"formula": "CuZn", "space_group": "Pm-3m", "property": "sound speeds, the Debye temperature, and rough estimates of the thermal conductivity", "method": {"name": "Christoffel's equation for sound, starting from the crystal as relaxed in SCAN", "program": "VASP 6.6.1", "run_in": "SCAN", "by_quantity": ["Debye temperature, longitudinal speed of sound, transverse speed of sound: SCAN, from the elastic constants"], "in_general": "The elastic constants, from strained cells in the ground state's own method, give the speeds and the Debye temperature. Cahill's model gives the conductivity of a glass, and Slack's formula a rough one for the crystal, with no scattering calculated and the anharmonicity guessed from Poisson's ratio. In our test on 51 measured crystals, with r²SCAN's elastic constants, Slack's was typically off by a factor of 2.6, either way. The ground state's own program gives the stresses. Our own scripts fit the elastic constants to them, and apply the published formulas."}, "structure": {"cell": {"a": 2.902}, "sites": [["Cu", "1a", 0, 0, 0], ["Zn", "1b", 0.5, 0.5, 0.5]], "relaxed_in": "SCAN", "starting_structure": "a measured one from the Crystallography Open Database"}, "values": {"longitudinal_sound_speed_of_a_polycrystal_in_km/s": 4.64, "shear_sound_speed_of_a_polycrystal_in_km/s": 2.1, "Debye_mean_of_the_sound_speeds_in_km/s": 2.07, "highest_sound_speed_in_any_direction_in_km/s": 5.57, "lowest_sound_speed_in_any_direction_in_km/s": 0.85, "acoustic_impedance_of_a_polycrystal_in_MRayl": 40.6, "Debye_temperature_from_the_elastic_constants_in_K": 268, "least_lattice_thermal_conductivity_at_300_K_by_Cahill's_model_in_W/(m_K)": 0.84, "lattice_thermal_conductivity_at_300_K_by_Slack's_formula_in_W/(m_K)": null}, "notes_on_the_results": {"notes": ["Sound, from the elastic constants by VASP's SCAN: in a polycrystal 4.64 km/s lengthwise and 2.10 in shear, from a bulk modulus of 137 GPa, a shear modulus of 38.8 GPa and a density of 8.76 g/cm³. Its acoustic impedance is 40.6 MRayl.", "The three waves' speeds in km/s are 4.07, 3.40 and 3.40 along a. Over all directions they range from 0.85 to 5.57.", "Debye temperature: 268 K, from a mean speed of 2.07 km/s, which is over the single crystal's directions and weights the slowest waves most.", "Cahill's model gives 0.84 W/(m K) at 300 K for the conductivity that its lattice would have as a glass, which is roughly the least that it could have.", "In SCAN it is a metal, whose electrons carry and scatter heat, so Slack's estimate is left out."]}, "run_times": {"this_calculation": ["The learned potential PET-OMat, finite-difference Hessian to precondition DFT's relaxation, 2 runs (2 atoms): 1 s each on 4 vCPUs (Intel Xeon).", "VASP, SCAN relaxation in a fixed cell for the elastic constants, 2 runs (2 atoms, 28×28×28 k-mesh, 1 step): 7.1 to 7.9 min each on 16 vCPUs (AMD EPYC).", "Together these used 4.0 vCPU-hours."]}}